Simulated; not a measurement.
{"formula": "YAgOS", "space_group": "Pcca", "property": "phonon spectrum", "method": {"name": "harmonic phonons by finite displacements in r²SCAN", "program": "Our DFT code for the forces and phonopy 4.13 for the interpolation, with our own scripts for the force constants and sums", "known_error": "In our tests of r²SCAN, 11 of 136 crystals with a measured structure had an imaginary mode, and in 7 crystals whose lowest mode was at 20i to 73i cm⁻¹, VASP's lay within 9 cm⁻¹ of it."}, "notes": ["The force constants are from frozen waves at 8 distinct wavevectors, on a superlattice that is at least 10 Å across.", "The LO–TO splitting is from Born charges and ε∞ found by perturbation theory in our DFT code with r²SCAN.", "The zone's boundary is listed only where a wave doubles the cell.", "The dispersion's lines are in the reciprocal axes of the conventional cell, and run from Γ up to the wave that doubles the primitive cell. A point with * is interpolated, which is least sure for the lowest branches, and can make a real mode imaginary. At ζ = 0 the longitudinal modes have their shift for that direction.", "A negative frequency is an imaginary one.", "Wavevectors q are in the reciprocal axes of the conventional cell.", "The remaining notes are on the crystal's structure and ground state.", "r²SCAN puts Cu's and Ag's filled d levels too high, so such a compound's gap is typically 0.6 to 1.1 eV too narrow, and can close."], "caution": "Some of these results are doubtful; see the notes after them.", "structure": {"cell": {"a": 5.407, "b": 9.302, "c": 5.518}, "sites": [["Ag", "4d", 0.25, 0, 0.1329], ["Y", "4c", 0, 0.3796, 0.25], ["O", "4e", 0.25, 0.5, 0.001], ["S", "4c", 0, 0.787, 0.25]], "relaxed_in": "r²SCAN", "starting_structure": "a calculated one from the Open Quantum Materials Database"}, "values": {"has_imaginary_modes": true, "most_imaginary_frequency_cm-1": -11, "most_imaginary_at": "Γ", "highest_frequency_cm-1": 613, "optical_frequencies_at_gamma_cm-1": [-11, 22, 40, 45, 50, 66, 68, 70, 80, 98, 114, 118, 129, 146, 150, 152, 155, 163, 163, 165, 167, 167, 190, 219, 230, 241, 243, 258, 263, 263, 278, 290, 305, 330, 334, 354, 355, 362, 374, 374, 507, 520, 543, 602, 613], "frequencies_at_zone_boundary_cm-1": {"q = (0, 1/2, 0)": [-9, 18, 18, 39, 41, 42, 49, 59, 60, 73, 73, 86, 88, 98, 122, 140, 142, 144, 152, 157, 161, 163, 166, 167, 167, 190, 220, 227, 243, 244, 259, 262, 264, 290, 304, 321, 330, 334, 354, 355, 362, 374, 374, 519, 543, 585, 601, 613], "q = (1/2, 1/2, 0)": [26, 26, 46, 46, 51, 51, 67, 67, 80, 80, 98, 98, 100, 100, 134, 134, 141, 141, 146, 146, 168, 168, 180, 180, 212, 212, 220, 220, 228, 228, 243, 243, 281, 281, 282, 282, 348, 348, 366, 366, 429, 429, 462, 462, 556, 556, 568, 568], "q = (1/2, 0, 0)": [27, 27, 52, 52, 52, 52, 77, 77, 82, 82, 93, 93, 97, 97, 127, 127, 146, 146, 147, 147, 166, 166, 177, 177, 211, 211, 215, 215, 229, 229, 247, 247, 274, 274, 290, 290, 348, 348, 366, 366, 427, 427, 462, 462, 560, 560, 568, 568], "q = (0, 0, 1/2)": [28, 28, 43, 43, 76, 76, 81, 81, 101, 101, 105, 105, 117, 117, 120, 120, 129, 129, 137, 137, 174, 174, 176, 176, 207, 207, 217, 217, 228, 228, 238, 238, 274, 274, 284, 284, 348, 348, 365, 365, 431, 431, 444, 444, 555, 555, 584, 584], "q = (0, 1/2, 1/2)": [30, 30, 57, 57, 78, 78, 86, 86, 91, 91, 100, 100, 118, 118, 121, 121, 131, 131, 139, 139, 159, 159, 187, 187, 203, 203, 214, 214, 234, 234, 239, 239, 267, 267, 292, 292, 348, 348, 365, 365, 433, 433, 444, 444, 550, 550, 584, 584], "q = (1/2, 1/2, 1/2)": [48, 48, 48, 48, 67, 67, 67, 67, 107, 107, 107, 107, 118, 118, 118, 118, 123, 123, 123, 123, 133, 133, 133, 133, 227, 227, 227, 227, 243, 243, 243, 243, 281, 281, 281, 281, 396, 396, 396, 396, 461, 461, 461, 461, 534, 534, 534, 534], "q = (1/2, 0, 1/2)": [49, 49, 49, 49, 68, 68, 68, 68, 110, 110, 110, 110, 119, 119, 119, 119, 123, 123, 123, 123, 133, 133, 133, 133, 226, 226, 226, 226, 241, 241, 241, 241, 283, 283, 283, 283, 396, 396, 396, 396, 461, 461, 461, 461, 533, 533, 533, 533]}, "dispersion_cm-1": {"(ζ, 0, 0)": {"ζ = 0": [-11, 0, 0, 0, 24, 40, 45, 50, 66, 68, 80, 83, 98, 114, 118, 138, 146, 150, 153, 163, 163, 165, 166, 167, 167, 190, 230, 238, 241, 243, 258, 263, 263, 278, 290, 305, 330, 334, 354, 355, 362, 374, 473, 507, 520, 543, 602, 613], "ζ = 1/4*": [12, 33, 39, 44, 45, 50, 57, 63, 66, 77, 91, 99, 100, 103, 117, 127, 131, 155, 157, 160, 166, 166, 171, 174, 176, 192, 229, 232, 236, 239, 248, 258, 265, 278, 291, 295, 337, 357, 358, 372, 379, 379, 475, 506, 523, 540, 592, 600], "ζ = 1/2": [27, 27, 52, 52, 52, 52, 77, 77, 82, 82, 93, 93, 97, 97, 127, 127, 146, 146, 147, 147, 166, 166, 177, 177, 211, 211, 215, 215, 229, 229, 247, 247, 274, 274, 290, 290, 348, 348, 366, 366, 427, 427, 462, 462, 560, 560, 568, 568]}, "(0, ζ, 0)": {"ζ = 0": [-11, 0, 0, 0, 22, 40, 45, 50, 68, 68, 70, 80, 98, 118, 122, 129, 146, 150, 153, 155, 163, 163, 165, 167, 167, 190, 219, 230, 241, 243, 258, 263, 263, 290, 305, 321, 330, 334, 354, 355, 362, 373, 374, 520, 543, 585, 602, 613], "ζ = 1/4*": [-9, 12, 16, 28, 37, 40, 48, 49, 66, 69, 69, 77, 98, 113, 120, 133, 145, 148, 152, 155, 163, 163, 166, 167, 168, 190, 220, 229, 242, 244, 258, 263, 263, 290, 305, 321, 330, 334, 354, 355, 362, 374, 374, 519, 543, 585, 601, 613], "ζ = 1/2": [-9, 18, 18, 39, 41, 42, 49, 59, 60, 73, 73, 86, 88, 98, 122, 140, 142, 144, 152, 157, 161, 163, 166, 167, 167, 190, 220, 227, 243, 244, 259, 262, 264, 290, 304, 321, 330, 334, 354, 355, 362, 374, 374, 519, 543, 585, 601, 613]}, "(0, 0, ζ)": {"ζ = 0": [0, 0, 0, 14, 22, 40, 45, 50, 66, 68, 70, 98, 114, 118, 129, 146, 150, 151, 153, 155, 163, 163, 165, 167, 167, 190, 219, 230, 241, 243, 258, 263, 263, 278, 290, 305, 330, 334, 354, 355, 362, 373, 476, 507, 520, 543, 602, 613], "ζ = 1/4*": [21, 22, 37, 49, 55, 65, 70, 74, 74, 74, 81, 96, 107, 117, 122, 135, 145, 148, 154, 158, 164, 165, 169, 171, 179, 191, 221, 224, 235, 238, 250, 251, 266, 280, 287, 291, 339, 357, 357, 369, 370, 384, 479, 500, 506, 559, 589, 605], "ζ = 1/2": [28, 28, 43, 43, 76, 76, 81, 81, 101, 101, 105, 105, 117, 117, 120, 120, 129, 129, 137, 137, 174, 174, 176, 176, 207, 207, 217, 217, 228, 228, 238, 238, 274, 274, 284, 284, 348, 348, 365, 365, 431, 431, 444, 444, 555, 555, 584, 584]}}, "density_of_states": {"bin_width_cm-1": 40, "percent_of_modes": [3, 14, 13, 14, 6, 11, 7, 5, 3, 7, 3, 2, 2, 4, 3, 1], "percent_imaginary": "<0.1"}, "mean_frequency_cm-1": null, "zero_point_energy_meV_per_atom": null, "vibrational_entropy_J_per_K_mol_atoms": null, "isochoric_heat_capacity_J_per_K_mol_atoms": null}, "ground_state": {"method": "r²SCAN", "program": "our DFT code", "energy_above_hull_meV_per_atom": 52, "magnetic_order": "none"}, "notes_on_the_results": {"notes": ["There are imaginary modes at 2 of the 8 wavevectors that were calculated. The lowest calculated mode is 11i cm⁻¹ at Γ. It has 56% of its kinetic energy on Ag, 28% on Y and 11% on S, and moves the atoms mostly along c. Ag moves furthest. So the crystal would probably distort at 0 K, unless zero-point motion prevents it. Heat can make such a structure stable, which harmonic phonons can't show.", "The optical frequencies at Γ are without the shift of the longitudinal modes, which takes none above the highest.", "The sums over the modes don't count as values, since they need every mode to be real. With every imaginary mode taken as a real one of the same size, the sums over the zone give a mean frequency of 226 cm⁻¹, a zero-point energy of 42.1 meV per atom, and at 298 K an entropy of 31.0 and a heat capacity of 22.0 J/(K·mol of atoms). The lowest gap in the spectrum runs from 321 to 330 cm⁻¹."]}, "run_times": {"this_property": ["Our DFT code, r²SCAN single point, 17 runs (16 atoms, 64 k-points): 23 to 61 s each on 4 vCPUs (Intel Xeon), summing to 12 min.", "Our DFT code, r²SCAN single point, 44 runs (32 atoms, 32 k-points): 13 to 49 s each on 16 vCPUs, summing to 23 min.", "Our DFT code, r²SCAN DFPT permittivity and Born charges with their ground state (16 atoms, 75 k-points, further k-points of its own for the field's response): 29 s on 16 vCPUs (AMD EPYC).", "phonopy, phonon spectrum and thermal properties from given force constants (16 atoms): 3 s on 4 vCPUs (AMD EPYC).", "phonopy, phonon density of states from given force constants (16 atoms): 2 s on 4 vCPUs (AMD EPYC).", "phonopy, phonon dispersion from given force constants (16 atoms): 2 s on 4 vCPUs (AMD EPYC).", "Together these used 7.0 vCPU-hours."]}}